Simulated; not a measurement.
{"material": "amorphous SiO₂/largely crystalline HfO₂ with an oxide layer of 75% Lu and 25% P", "family": "dipole layers between amorphous silica and largely crystalline hafnia", "design": {"dopant": "Lu", "codopant": "P", "share": 25}, "added_cations_1e14_per_cm2": {"Lu": 5.44, "P": 1.81}, "method": "Learned potentials made this structure. NEP89 quenched the two films, and PET-MAD relaxed them, and then, with every mass set to 25 u, melted the middle of the stack at 5000 K, held it at 3200 K for 4.5 ps, cooled it to 1400 K in 9 ps and then to 100 K, and relaxed it. r²SCAN at 500 eV (PAW, Γ point, dipole correction) then relaxed it for up to 12 steps, towards 0.12 eV/Å. Atoms tagged 0 stayed where the potentials put them, and those tagged 2 moved as one body. The undoped stacks' and crystalline oxides' values were calculated beforehand in the DFT code, with the same PAW files. A threshold shift is the vacuum step of a blank, which is the same stack with a layer of HfO₂, less this stack's. In trials with P alone, no chain of bonds joined the silica to the hafnia in 3 of 16 cells. The shift of such a cell is that of two separate faces with the oxide between them, and not of a bonded gate stack.", "check_against_measurements": "This method missed its check: for six elements, differences between mean shifts were 0.32 V off, where 0.25 was allowed and predicting no change gives 0.44. That supports a large change's direction, and not its size. The other quantities are unchecked. No measured shift was compared for Lu. No measured shift was compared for P.", "limits": "There is no silicon channel, gate metal or fixed charge, and the layer was put at the interface by hand. The potentials have no explicit long-range electrostatics. PET-MAD's energies favour large dipoles more than r²SCAN's do, so it probably exaggerates differences between layers. The slab's free faces can set its gap. The melt's height is fixed by an assumed volume for each oxide, which the added thickness mostly repeats.", "note": "This is one small glass. Its step scatters from glass to glass by 0.6 to 1.2 V, depending on the layer, so only the mean of many is a prediction. A state's shares are as the DFT code divides it among the atoms, and another division would give other shares.", "zero_of_the_shifts": "The blank only adds HfO₂ to HfO₂, which should shift nothing, yet its vacuum step lies 0.26 ± 0.05 V from that of the stack with no layer, for an unknown cause. So the zero of these shifts is unsure by about that much, and those from the blank were mostly more negative than the measured ones.", "threshold_shift_of_all_cells_V": {"mean": -0.301, "standard_error": 0.088, "cells": 125, "mean_from_the_stack_with_no_layer": -0.046}, "r2SCAN": {"vacuum_step_hafnia_less_silica_eV": -0.378, "slab_gap_eV": 4.192, "highest_filled_state_shares": {"O": 0.96, "Si": 0.0, "Hf": 0.04, "P": 0.0, "Lu": 0.0}, "lowest_empty_state_shares": {"O": 0.58, "Si": 0.03, "Hf": 0.3, "P": 0.01, "Lu": 0.09}, "threshold_shift_V": -1.298, "largest_force_left_eV_per_angstrom": 0.088, "dopants": {"Lu": {"effective_coordination_number": 5.0, "oxygen_bond_angstrom": 2.185, "share_of_its_oxygens_on_Si": 0.44, "share_of_its_oxygens_on_Hf": 0.44}, "P": {"effective_coordination_number": 3.95, "oxygen_bond_angstrom": 1.536, "share_of_its_oxygens_on_Si": 0.0, "share_of_its_oxygens_on_Hf": 0.62}}, "Si_O_Si_bridges": 44, "oxygens_on_one_Si": 8, "O_O_bonds": 0}, "structure_from_the_learned_potentials": {"cell_angstrom": [10.5, 10.5, 30.0], "elements": "O O O O Si O O Si Si Si O O Si O O O O Si Si O O O O O Si Si O Si O O O O O Si Si Si O Si Si Si Si O O O O O O Si O O O O O O O O O O Si Si Si O O Si O O Si O O O Si O O O Hf O O Hf O O O Hf O O Hf O Hf Hf O O O O Hf Hf Hf O O O Hf Hf O O O O O O O Hf Hf Hf Hf O O Hf Hf O O O O Hf O O Hf Hf O Hf O Hf O O O Hf O O O O O O Hf O O O O O O O P Lu O O O O Lu O O Lu O O O O Lu P Lu O O Lu", "tags": "0100101111100111011011101001101010000000011100100110101000010000011011102121121212222122211211122112222222111111122211111211211212121212222212111111111111111111111111", "positions_angstrom": [[6.782, 2.084, 7.727], [9.331, 8.533, 10.794], [2.41, 1.189, 8.524], [6.141, 0.869, 5.487], [0.139, 6.187, 14.063], [6.708, 7.78, 6.755], [4.626, 7.961, 11.92], [8.695, 2.473, 11.289], [9.816, 4.716, 9.887], [4.321, 9.538, 11.985], [2.707, 3.75, 12.242], [4.824, 8.987, 5.608], [7.979, 6.825, 7.174], [4.822, 2.191, 12.092], [4.714, 6.082, 10.119], [0.521, 4.332, 10.935], [10.348, 5.186, 8.409], [2.768, 0.315, 9.875], [8.359, 7.468, 10.057], [9.706, 1.882, 8.129], [2.472, 1.49, 10.994], [8.103, 8.018, 13.044], [8.708, 3.518, 10.001], [5.014, 4.557, 7.924], [6.017, 1.197, 11.649], [10.426, 5.354, 6.793], [1.465, 5.712, 6.342], [1.099, 3.774, 12.391], [1.972, 9.422, 9.642], [2.702, 5.34, 8.619], [8.913, 5.97, 10.536], [10.083, 3.88, 6.237], [8.919, 3.599, 12.51], [9.359, 0.531, 8.964], [7.016, 2.098, 6.114], [4.957, 0.007, 6.215], [5.346, 5.989, 5.665], [6.513, 0.741, 8.584], [1.21, 9.049, 8.247], [5.143, 7.518, 6.275], [9.977, 2.309, 6.583], [6.823, 7.547, 10.503], [10.155, 9.64, 13.178], [9.183, 5.547, 14.525], [9.336, 6.486, 6.298], [7.905, 10.429, 8.602], [4.143, 10.171, 10.459], [2.366, 6.455, 7.492], [0.948, 1.643, 6.248], [5.761, 10.279, 12.409], [6.108, 1.212, 10.041], [7.331, 5.355, 7.363], [10.333, 6.919, 12.608], [8.602, 1.874, 5.774], [3.983, 3.485, 9.987], [1.222, 7.476, 8.038], [6.362, 3.542, 5.714], [3.753, 7.246, 7.138], [2.174, 0.802, 6.928], [5.559, 6.816, 11.285], [5.979, 4.816, 6.644], [10.334, 9.829, 8.523], [5.356, 10.391, 7.813], [4.13, 4.898, 9.24], [1.809, 9.721, 6.9], [0.865, 4.761, 13.672], [3.518, 2.732, 11.32], [3.577, 0.885, 6.108], [9.396, 1.136, 10.529], [6.102, 5.758, 12.339], [9.563, 8.367, 12.407], [8.545, 7.534, 8.493], [7.673, 5.574, 22.686], [0.604, 2.515, 18.958], [2.421, 6.693, 22.983], [2.436, 6.728, 20.809], [9.291, 6.772, 20.874], [9.423, 1.441, 22.984], [1.875, 9.306, 19.957], [7.671, 8.1, 22.494], [10.464, 5.626, 16.887], [4.171, 4.109, 24.083], [4.163, 2.852, 22.5], [5.921, 8.065, 24.446], [2.421, 1.444, 22.984], [4.129, 10.095, 18.862], [5.923, 6.691, 22.978], [4.17, 9.358, 24.081], [2.424, 5.259, 24.513], [9.271, 0.46, 18.349], [7.03, 10.279, 16.296], [0.668, 8.099, 22.497], [7.768, 8.08, 20.412], [6.139, 9.656, 18.012], [4.126, 2.549, 20.015], [5.924, 5.257, 24.507], [0.669, 2.85, 22.502], [5.331, 4.207, 19.596], [7.572, 1.382, 20.013], [5.922, 1.442, 22.983], [9.422, 2.814, 24.455], [2.419, 8.066, 24.452], [5.921, 0.006, 24.51], [2.422, 0.008, 24.511], [4.171, 0.327, 22.691], [7.671, 2.849, 22.499], [8.256, 5.417, 18.206], [1.876, 1.998, 17.098], [9.868, 4.131, 18.1], [8.19, 1.374, 16.904], [4.297, 5.866, 20.272], [6.487, 1.252, 18.203], [8.955, 8.246, 15.803], [0.671, 9.355, 24.082], [7.672, 9.354, 24.08], [9.422, 0.004, 24.511], [3.518, 2.539, 18.092], [0.167, 7.69, 18.345], [6.014, 6.864, 20.8], [1.16, 3.503, 20.606], [2.612, 8.558, 17.621], [7.672, 0.325, 22.693], [0.167, 0.317, 19.742], [9.027, 7.107, 17.322], [9.421, 8.063, 24.449], [0.584, 7.502, 20.292], [2.975, 4.213, 20.447], [7.673, 4.108, 24.079], [5.803, 1.706, 20.837], [9.42, 5.257, 24.509], [2.064, 1.116, 15.412], [0.672, 4.106, 24.086], [8.271, 2.895, 18.791], [5.92, 2.817, 24.451], [9.705, 9.187, 20.381], [0.672, 0.323, 22.692], [0.674, 5.572, 22.693], [2.42, 2.816, 24.456], [9.424, 6.69, 22.98], [4.163, 8.102, 22.497], [9.474, 1.473, 20.882], [4.171, 5.576, 22.692], [1.727, 0.287, 18.179], [6.962, 9.906, 19.969], [5.224, 8.219, 16.85], [7.923, 3.252, 16.209], [2.69, 9.624, 18.656], [9.575, 3.205, 14.656], [5.983, 5.82, 16.684], [0.35, 5.046, 19.63], [0.598, 2.338, 12.974], [7.512, 8.084, 18.374], [1.4, 0.419, 13.583], [3.633, 6.37, 16.069], [9.104, 1.068, 15.106], [8.106, 5.715, 12.705], [7.459, 1.74, 12.082], [1.009, 7.201, 14.888], [3.063, 9.914, 12.871], [4.28, 6.538, 18.43], [6.658, 4.155, 17.826], [4.806, 6.742, 16.946], [1.698, 6.872, 16.761], [0.249, 3.058, 16.511], [2.327, 1.696, 20.791], [8.212, 9.642, 14.574]]}, "structure_after_r2SCAN": {"cell_angstrom": [10.5, 10.5, 30.0], "elements": "O O O O Si O O Si Si Si O O Si O O O O Si Si O O O O O Si Si O Si O O O O O Si Si Si O Si Si Si Si O O O O O O Si O O O O O O O O O O Si Si Si O O Si O O Si O O O Si O O O Hf O O Hf O O O Hf O O Hf O Hf Hf O O O O Hf Hf Hf O O O Hf Hf O O O O O O O Hf Hf Hf Hf O O Hf Hf O O O O Hf O O Hf Hf O Hf O Hf O O O Hf O O O O O O Hf O O O O O O O P Lu O O O O Lu O O Lu O O O O Lu P Lu O O Lu", "tags": "0100101111100111011011101001101010000000011100100110101000010000011011102121121212222122211211122112222222111111122211111211211212121212222212111111111111111111111111", "positions_angstrom": [[6.782, 2.084, 7.727], [9.395, 8.485, 10.757], [2.41, 1.189, 8.524], [6.141, 0.869, 5.487], [0.357, 6.183, 14.018], [6.708, 7.78, 6.755], [4.646, 7.942, 11.92], [8.742, 2.461, 11.297], [9.83, 4.704, 9.889], [4.345, 9.523, 11.972], [2.81, 3.796, 12.158], [4.824, 8.987, 5.608], [7.979, 6.825, 7.174], [4.884, 2.205, 12.087], [4.747, 6.04, 10.153], [0.57, 4.316, 10.889], [10.348, 5.186, 8.409], [2.789, 0.303, 9.872], [8.375, 7.441, 10.06], [9.706, 1.882, 8.129], [2.541, 1.497, 10.97], [8.28, 7.979, 13.063], [8.727, 3.503, 10.009], [5.014, 4.557, 7.924], [6.061, 1.186, 11.653], [10.426, 5.354, 6.793], [1.465, 5.712, 6.342], [1.209, 3.76, 12.311], [1.974, 9.42, 9.638], [2.702, 5.34, 8.619], [8.92, 5.943, 10.552], [10.083, 3.88, 6.237], [9.026, 3.566, 12.521], [9.359, 0.531, 8.964], [7.016, 2.098, 6.114], [4.957, 0.007, 6.215], [5.346, 5.989, 5.665], [6.513, 0.741, 8.584], [1.21, 9.049, 8.247], [5.143, 7.518, 6.275], [9.977, 2.309, 6.583], [6.843, 7.56, 10.501], [10.356, 9.568, 13.071], [9.421, 5.576, 14.584], [9.336, 6.486, 6.298], [7.905, 10.429, 8.602], [4.157, 10.129, 10.432], [2.366, 6.455, 7.492], [0.948, 1.643, 6.248], [5.783, 10.265, 12.371], [6.119, 1.212, 10.041], [7.331, 5.355, 7.363], [10.468, 6.853, 12.548], [8.602, 1.874, 5.774], [4.03, 3.449, 9.924], [1.222, 7.476, 8.038], [6.362, 3.542, 5.714], [3.753, 7.246, 7.138], [2.174, 0.802, 6.928], [5.604, 6.805, 11.301], [5.979, 4.816, 6.644], [10.334, 9.829, 8.523], [5.356, 10.391, 7.813], [4.13, 4.898, 9.24], [1.809, 9.721, 6.9], [0.988, 4.716, 13.611], [3.596, 2.721, 11.278], [3.577, 0.885, 6.108], [9.426, 1.125, 10.529], [6.212, 5.786, 12.36], [9.714, 8.303, 12.346], [8.545, 7.534, 8.493], [8.231, 5.598, 22.674], [1.176, 2.613, 18.961], [2.979, 6.718, 22.971], [2.989, 6.74, 20.808], [9.828, 6.784, 20.859], [9.981, 1.466, 22.972], [2.448, 9.242, 19.815], [8.229, 8.125, 22.482], [11.054, 5.592, 16.848], [4.729, 4.134, 24.071], [4.721, 2.877, 22.488], [6.479, 8.09, 24.434], [2.979, 1.469, 22.972], [4.668, 10.081, 18.768], [6.481, 6.716, 22.966], [4.728, 9.383, 24.069], [2.982, 5.284, 24.5], [9.873, 0.472, 18.372], [7.616, 10.258, 16.355], [1.226, 8.124, 22.484], [8.324, 8.087, 20.413], [6.69, 9.656, 18.033], [4.665, 2.578, 19.998], [6.482, 5.282, 24.494], [1.227, 2.875, 22.49], [5.849, 4.236, 19.548], [8.129, 1.4, 20.005], [6.48, 1.467, 22.97], [9.98, 2.839, 24.442], [2.977, 8.091, 24.44], [6.479, 0.031, 24.497], [2.98, 0.033, 24.498], [4.729, 0.352, 22.678], [8.229, 2.874, 22.486], [8.756, 5.377, 18.054], [2.327, 2.082, 17.107], [10.414, 4.179, 18.137], [8.802, 1.364, 16.903], [4.833, 5.894, 20.258], [7.068, 1.256, 18.204], [9.512, 8.21, 15.742], [1.229, 9.38, 24.069], [8.23, 9.379, 24.067], [9.98, 0.029, 24.499], [4.013, 2.581, 18.07], [0.705, 7.672, 18.285], [6.564, 6.889, 20.77], [1.718, 3.56, 20.62], [3.095, 8.732, 17.364], [8.23, 0.35, 22.68], [0.746, 0.317, 19.773], [9.544, 7.094, 17.29], [9.979, 8.088, 24.437], [1.138, 7.463, 20.236], [3.53, 4.238, 20.459], [8.231, 4.133, 24.067], [6.353, 1.734, 20.812], [9.978, 5.282, 24.496], [2.43, 1.21, 15.417], [1.23, 4.131, 24.073], [8.828, 2.898, 18.72], [6.478, 2.842, 24.438], [10.295, 9.181, 20.367], [1.23, 0.348, 22.679], [1.232, 5.597, 22.68], [2.978, 2.841, 24.444], [9.981, 6.716, 22.967], [4.721, 8.127, 22.484], [10.033, 1.491, 20.868], [4.728, 5.6, 22.679], [2.279, 0.386, 18.19], [7.53, 9.919, 19.957], [5.787, 8.193, 16.878], [8.196, 3.101, 16.062], [3.219, 9.659, 18.525], [9.863, 3.212, 14.642], [6.372, 5.75, 16.742], [0.902, 5.124, 19.66], [0.754, 2.322, 12.92], [8.093, 8.073, 18.369], [1.483, 0.438, 13.711], [4.117, 6.455, 16.004], [9.671, 0.977, 15.041], [8.21, 5.7, 12.792], [7.502, 1.738, 12.082], [1.391, 7.146, 14.704], [3.103, 9.919, 12.869], [4.648, 6.592, 18.413], [7.142, 4.053, 17.756], [5.256, 6.753, 16.96], [2.163, 6.992, 16.585], [0.477, 2.923, 16.556], [2.864, 1.723, 20.777], [8.612, 9.593, 14.595]]}, "run_times": ["melt and quench of 2 cells with the learned potential PET-MAD, 64 runs (166 atoms): 4,031 to 7,036 s each on 4 vCPUs (AMD EPYC).", "r²SCAN relaxation, 126 runs (166 atoms): 109 to 1,159 s each on 16 vCPUs (AMD EPYC, Intel Xeon).", "HSE06 single point, 4 runs (166 atoms): 487 to 1,197 s each on 16 vCPUs (AMD EPYC, Intel Xeon)."]}